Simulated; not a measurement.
{"formula": "Sr2AuGe3", "space_group": "Fmmm", "property": "optical response and colour of a metal", "method": {"name": "r²SCAN", "program": "dft", "known_error": "In our tests on 21 metals, its reflectance near 633 nm missed the measured one by 4 percentage points in the median, but by 19 to 28 in copper, TiN and AuAl₂, and in an earlier test by 38 in VN."}, "notes": ["The spectrum is that of independent particles, without local fields or spin–orbit coupling. The free electrons' damping isn't calculated, but taken as 0.1 eV. The transitions between bands are smeared by 0.1 eV, and their lifetimes, which would smooth peaks and dips, are left out.", "A reflectance is a flat surface's at normal incidence, and the colour is that of its mirror reflection in daylight. They and ε are means over polarisations. The film is free-standing and has that mean ε, and the sunlight is AM1.5G. The sphere is far smaller than the wavelength, and a value for a range is a mean over photon energy.", "The lowest plasmon is taken as the first energy at which ε₁ rises through zero with an ε₂ under 2, or under 5 if that zero is sharp. The strongest peak of energy loss can lie far higher. Over 8 eV ε₁ often grazes zero, so the plasmon can be many eV wide, and another zero could have counted. Its energy hasn't been tested against measurement."], "structure": {"cell": {"a": 8.652, "b": 9.282, "c": 14.965}, "sites": [["Sr", "8f", 0.25, 0.25, 0.25], ["Sr", "8h", 0, 0.2482, 0], ["Au", "8i", 0, 0, 0.3336], ["Ge", "8i", 0, 0, 0.1651], ["Ge", "16n", 0.2483, 0, 0.0824]], "relaxed_in": "r²SCAN", "starting_structure": "a calculated one, made by putting other elements into a structure from the Materials Project or the Crystallography Open Database and relaxing it with the learned potential PET-OMat"}, "values": {"unscreened_plasma_energy_of_free_electrons_eV": 1.94, "least_unscreened_plasma_energy_over_polarisations_eV": 1.42, "polarisation_of_plasmon_and_onset": "along a", "lowest_plasmon_eV": 12.84, "interband_onset_eV": null, "reflectance_percent": {"450 nm": 43, "550 nm": 45, "633 nm": 40, "650 nm": 40}, "permittivity_at_633_nm": {"ε1": 11, "ε2": 16}, "interband_ε2": {"0.5 eV": 24, "0.75 eV": 31, "1 eV": 20, "1.25 eV": 15, "1.5 eV": 12, "2 eV": 17, "3 eV": 12, "5 eV": 7.2}, "colour_CIELAB": {"L*": 72, "a*": -3, "b*": 0, "C*": 3}, "sunlight_absorbed_by_an_opaque_piece_percent": 56, "daylight_through_a_10_nm_film_percent": 25, "width_of_hyperbolic_range_eV": 0.0, "absorption_of_a_small_sphere_in_water_um2_per_um3": {"400 to 700 nm": 12, "700 to 1350 nm": 7.0}, "mean_interband_ε2_from_800_to_2500_nm": 20}, "ground_state": {"method": "r²SCAN", "program": "dft", "energy_above_hull_meV_per_atom": 0, "magnetic_order": "none"}, "notes_on_the_results": {"notes": ["The free electrons' plasma energy is 1.94 eV (2.2 along a, 1.4 along b and 2.0 along c). The plasmon is given for light polarised along a, where the crystal conducts best. That polarisation's ε₁ first rises through zero at 0.32 eV, but with an ε₂ of 35 that is too damped to count as a plasmon. The lowest zero that is sharp, or has little loss, is the plasmon at 12.84 eV.", "Up to 8 eV, the mean ε₂ of the transitions between bands has local peaks of 31 at 0.8 eV and 19 at 2.2 eV. For light polarised along a, the ε₂ of the transitions between bands is already over 1 at 0.3 eV, the lowest energy that is looked at, so no onset is given. A clear window, in which it stays under 1 just above the plasmon, is looked for only where the plasmon lies under 5 eV.", "At 633 nm, by axis, ε is 12 + 23i along a, 4.4 + 3.6i along b and 16 + 23i along c. Depending on the polarisation, it reflects 51% along a, 20% along b and 51% along c, a contrast of 31 points.", "The absorption of a small sphere of it in water has no strong, clear peak between 0.5 and 5 eV, but rises to 64 μm² per μm³ by 5 eV. The sphere's plasmon needs ε₁ near −3.5 and a small ε₂.", "From 2.34 eV to 6.76 eV, ε₁ is negative for one polarisation and positive for another, and that is the widest of several such stretches. But to count as hyperbolic it has to be larger in size than ε₂ in both, and no such range is 0.05 eV wide. Within that stretch it comes nearest at 4.12 eV, where ε is −4.0 + 8.6i along a, 3.9 + 7.0i along b and −4.6 + 8.3i along c."]}, "run_times": {"this_property": ["r²SCAN single point with independent-particle optics (12 atoms, 200 k-points, 100-point k-mesh for the optics, 187 bands, k·p interpolation between the k-points): 2.9 min on 4 vCPUs (AMD EPYC)."]}}